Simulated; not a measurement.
{"formula": "SrMgInSn2", "space_group": "I-4m2", "property": "plasma frequency and Fermi velocity", "method": {"name": "r²SCAN", "program": "The DFT code and BoltzTraP2 26.3.1", "known_error": "In our tests on 28 metals, its plasma frequencies missed the measured ones by 13% in the median and were mostly too high, most of all in the magnets Fe and FeSn, at 1.7 and 2.6 times the measured."}, "notes": ["BoltzTraP2 interpolated the bands from 851 irreducible k-points. The sums over the Fermi surface are at 300 K, without spin–orbit coupling. The plasma frequency is Drude's, unscreened. All electrons are taken to have one mean free path λ, which isn't calculated. Correlations that make electrons heavier are left out.", "The remaining notes are on the crystal's structure and ground state.", "r²SCAN puts grey tin, the reference for Sn, about 0.1 eV per atom too far below white tin, the metal (against the real difference in Mehl et al., arXiv:2010.07168). So a metal's formation energy can be about 0.1 eV too high for each Sn atom, as our fit to measured intermetallics also finds, with a wide scatter. That changes its energy above the hull only where elemental Sn is a competing phase."], "structure": {"cell": {"a": 4.617, "c": 13.598}, "sites": [["Sr", "2a", 0, 0, 0], ["Mg", "2c", 0, 0.5, 0.25], ["In", "2d", 0, 0.5, 0.75], ["Sn", "4e", 0, 0, 0.3878]], "relaxed_in": "r²SCAN", "starting_structure": "a calculated one from the Alexandria database"}, "values": {"plasma_frequency_eV": 4.34, "rms_fermi_velocity_1e5_m_per_s": 8.19, "resistivity_times_mean_free_path_1e-16_ohm_m2": 23.1, "lowest_plasma_frequency_eV": 3.35, "highest_plasma_frequency_eV": 5.83, "resistivity_times_mean_free_path_along_best_axis_1e-16_ohm_m2": 13.9, "resistivity_times_mean_free_path_along_worst_axis_1e-16_ohm_m2": 34.3}, "ground_state": {"method": "r²SCAN", "program": "dft", "energy_above_hull_meV_per_atom": 41, "magnetic_order": "none"}, "notes_on_the_results": {"notes": ["The plasma frequency is 3.35 eV in the ab plane and 5.83 along c, with a root mean square of 4.34. On their own k-mesh, these sums have 0.31 states per eV and atom at the Fermi level.", "The resistivity times λ is 34.3 × 10⁻¹⁶ Ω m² in the ab plane and 13.9 along c, with a harmonic mean of 23.1."]}, "run_times": {"this_property": ["r²SCAN single point with band energies, 2 runs (5 atoms, 288 k-points): 15 s (bands at 60 k-points) and 18 s (bands at 153 k-points) on 4 vCPUs (AMD EPYC).", "r²SCAN single point with band energies, 5 runs (5 atoms, 288 k-points): from 8 s (bands at 338 k-points) to 14 s (bands at 851 k-points) on 16 vCPUs (AMD EPYC), summing to 54 s.", "BoltzTraP2, band interpolation and Boltzmann transport, 4 runs (5 atoms, 4 bands): from 7 s (60 irreducible k-points) to 11 s (851 irreducible k-points) on 4 vCPUs (Intel Xeon), summing to 33 s.", "Together these used 19 vCPU-minutes."]}}